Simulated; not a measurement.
{"step": "Ru(PhEt)(chd)* + O* → Ru(cyclo[C(CHCH3)CHCHCHCHCH])(chd)* + OH*", "covered_by": "O*, 8 in the cell, or 5.0 a nm²", "abbreviations": {"PhEt": "ethylbenzene, C8H10", "chd": "1,3-cyclohexadiene, C6H8"}, "face": "Ru(0001)", "about": "Part of a network of reactions for the thermal atomic layer deposition of Ru on itself. The slab was cut from the crystal at rev-vdW-DF2's lattice (a = 2.711, c = 4.276 Å), and is 6.4 Å thick, with its lowest 50% of atoms held. In rev-vdW-DF2's tests of this slab with Cl, CO and an adatom, a finer k-mesh than the energies' moved an energy of adsorption by up to 0.01 eV (0.5%), a wider cell (where the site was the same) by 0.01 eV (0.6%), and more held layers by 0.07 eV (3.3%), where the percentages are of those energies' mean size.", "method": "Plane-wave PAW DFT in our DFT code. rev-vdW-DF2 made the structures and vibrations, from starts that learned potentials proposed, and r²SCAN+rVV10, optB88-vdW and RPBE are single points on those structures. optB88-vdW is close kin to rev-vdW-DF2, so their agreement shows little. RPBE has no dispersion, so it binds large fragments too weakly, to the slab and to each other. A star marks what is adsorbed. Energies are electronic, with no zero-point energy unless they say so. PET-MAD ran with D3 dispersion. The slab is Ru100, with its lowest 50 atoms held, in a cell of 1.59 nm² by 27.5 Å, with a dipole correction. Its k-mesh is 2×2 shifted for structures and 3×3 shifted for energies, which are extrapolated from a Gaussian smearing of 0.2 eV. Each energy had a search for lower electronic states. rev-vdW-DF2's also tested for a magnet, and the other methods have spin only where it found one. In a bond or a structure the slab's atoms are marked (s) and the layer's (l), and z is from the slab's highest atom under the layer alone. Atoms count as bonded within 1.22 times the sum of their covalent radii plus 0.1 Å, and hollows of different stacking aren't told apart. Wavenumbers are with the slab held still, so by the reduced mass the stretch of a bond to one of its atoms is too low, by up to about half where that atom is much the lighter. The layer is held still too, so the stretch of a heavy atom's bond to one of its light atoms can be several times too low. The layer's copies are spectators, and whatever the equation names is added to them. Every structure has that same count, which stay whole on the slab but are arranged anew, and its energy is taken against the layer alone, as its own search arranged it, which needn't be the lowest way. What is added can squeeze the spectators into the rest of a small cell, which can cost more than on a wide face at this coverage. Only a metal atom that is added, bare or in a complex, may bond to spectators, and not if one of its ligands is their like. Any other bond to one counts as another species, and so as another step. Whether such a layer would form, or last at a process's temperature, isn't tested here. Each reactant and product is at its lowest found, in a cell of its own with the whole layer. But Ru(PhEt)(chd)* was sought by landing the free molecule, so a lower form may lie behind a barrier. A path may pass through such a form, and the values still count from the given one.", "the_layer_alone_in_rev-vdW-DF2": {"copies_by_their_bonds": {"O to 3 Ru": 8}}, "search": "The learned potential PET-MAD began 18 scans and 40 guesses with the bonds half made, tried tops in 80 further arrangements of the spectators, and refined the lowest. DFT tried 3 of its lowest paths, and a lower one may exist. Moves between sites, of the spectators too, are taken to be faster than the step.", "known_errors": ["Against 15 barriers of small molecules on Ru, Rh, Ir and NiAl, derived from measurements (three are those of functionals that match molecular beams, one of them RPBE), the mean absolute error was 0.41 eV (46% of the mean size) in rev-vdW-DF2, 0.50 (55%) in r²SCAN+rVV10, 0.35 (39%) in optB88-vdW and 0.16 (18%) in RPBE. On average rev-vdW-DF2 put the 7 from the gas 0.56 eV (77%) too low, the 5 splittings on the surface 0.29 eV (31%) too low and the 3 recombinations 0.28 eV (22%) too high. In rev-vdW-DF2, 29 differences between them of over 0.2 eV (0.87 on average) were 58% off, and 86% had the right sign. So rev-vdW-DF2 missed our pass mark (0.2 eV and 25%, with differences under 50% off and 85% right in sign). RPBE met it. Trends between faces are barely tested. No measured case had a halogen, a precursor or a large ligand, or was on Mo or a silicide.", "In all 26 whole reactions that were checked against tabulated enthalpies (of metal halides, carbonyls and RuO₄), all four methods put the way from the gaseous precursor to the film too far uphill, by a mean 1.6 to 1.9 eV a molecule (47% to 57% of the mean size). Their spread doesn't show this error, and how it's shared among the steps is unknown.", "That check is of clean faces. Among spectators only two values were checked, water's binding among O on Ru and CO's barrier to burning among O on Rh (with 0.44 of a layer, against the measured 0.5), and the mean absolute error was 0.18 eV (20% of the mean size) in rev-vdW-DF2, 0.33 (37%) in r²SCAN+rVV10, 0.18 (21%) in optB88-vdW and 0.27 (30%) in RPBE. These are too few for a pass.", "A lower arrangement may exist. A fragment that is no step's reactant has seldom had such a start.", "Of 161 random states and tops on covered faces, a search twice as long from another seed found one lower by over 0.1 eV for 29 (18%), by 1.12 eV at most, and only a higher one for 25. It found one for 1 of the 2 that had none.", "In 14 random cases with no spin in the narrower cells, VASP's r²SCAN+rVV10 gave the saddles' heights over their two ends within 0.008 eV of this program's on average (1.0% of their mean size), and 0.04 eV at worst."], "outcome": "The top is a saddle that was converged on DFT's forces, with a negative curvature along its mode. DFT relaxations from its two sides gave the structures before and after it. Those could stop at 0.05 eV/Å, so either may be a shelf and no true minimum.", "top_above_the_reactants_eV": {"covered": {"rev-vdW-DF2": 1.48, "r²SCAN+rVV10": 1.59, "optB88-vdW": 1.47, "RPBE": 1.44, "range": "0.15 eV, 10% of their mean size (0.12 eV without RPBE)"}, "clean": {"rev-vdW-DF2": 1.38, "r²SCAN+rVV10": 1.51, "optB88-vdW": 1.46, "RPBE": 1.55}}, "rise_of_the_top_from_the_clean_face_eV": {"rev-vdW-DF2": 0.77, "r²SCAN+rVV10": 0.84, "optB88-vdW": 0.68, "RPBE": 0.7, "range": "0.16 eV, 21% of their mean size (0.16 eV without RPBE)", "signs": "agree"}, "rates": {"about": "By transition-state theory, at kT/h over the highest in free energy of the top and the two sides, with no tunnelling, diffusion or count of equivalent paths. Where two fragments meet, a constant is per site, and is to be multiplied by both coverages. The adsorbate's atoms vibrate harmonically on a rigid slab, with imaginary modes and those under 50 cm⁻¹ raised to that, which understates the entropy of what is loosely bound. They leave out the layer's own vibrations and the entropy of its arrangements. The products apart have no energy here, so no rise to them is counted.", "°C": [200, 300, 400], "forward": {"rev-vdW-DF2_zero_point_change_to_the_top_eV": -0.14, "rev-vdW-DF2_prefactor_over_the_top_at_300_°C_per_s": "2.9e+13", "log10_rate_constant_per_s": {"rev-vdW-DF2": [-0.9, 1.7, 3.5], "r²SCAN+rVV10": [-2.0, 0.8, 2.7], "optB88-vdW": [-0.8, 1.8, 3.6], "RPBE": [-0.4, 2.1, 3.9], "range": [1.6, 1.3, 1.2], "range_without_RPBE": [1.2, 1.0, 0.9]}}}, "in_rev-vdW-DF2": {"apart": {"Ru(PhEt)(chd)*": "C to 1 Ru (×3)", "O*": "O to 3 Ru"}, "along_the_path": {"before": {"eV_against_the_top_on_the_structures_mesh": -1.06, "parting_C6–H8_Å": 1.1, "forming_H8–O34_Å": 2.11, "bonded": "C to 1 Ru (×4); O to 3 Ru"}, "top": {"eV_against_the_top_on_the_structures_mesh": 0.0, "parting_C6–H8_Å": 1.7, "forming_H8–O34_Å": 1.03, "bonded": "C to 1 Ru (×4); O to 3 Ru"}, "after": {"eV_against_the_top_on_the_structures_mesh": -0.45, "parting_C6–H8_Å": 3.85, "forming_H8–O34_Å": 0.98, "bonded": "C to 1 Ru (×4); O to 2 Ru"}}, "at_the_top": {"bonds_to_the_slab_Å": {"C10–Ru(s)": [2.26], "C12–Ru(s)": [2.46], "C14–Ru(s)": [2.19], "C18–Ru(s)": [2.28], "O34–Ru(s)": [2.13, 2.14, 2.19]}, "own_bonds_Å": {"C2–C6": 1.5, "Ru1–C9": 2.21, "C6–C9": 1.4, "Ru1–C10": 2.42, "C9–C10": 1.48, "Ru1–C12": 2.3, "C10–C12": 1.47, "Ru1–C14": 2.23, "C12–C14": 1.47, "Ru1–C16": 2.31, "C14–C16": 1.46, "Ru1–C18": 2.44, "C9–C18": 1.48, "C16–C18": 1.46, "Ru1–C20": 2.12, "Ru1–C22": 2.13, "C20–C22": 1.43, "Ru1–C24": 2.14, "C22–C24": 1.44, "C24–C26": 1.52, "C26–C29": 1.54, "Ru1–C32": 2.14, "C20–C32": 1.44, "C29–C32": 1.52}, "bader_charge_e": -0.56, "bader_charges_e": {"Ru1": 0.64, "C2": 0.03, "C6": -0.1, "C9": -0.08, "C10": -0.16, "C12": -0.18, "C14": -0.2, "C16": -0.16, "C18": -0.16, "C20": -0.1, "C22": -0.1, "C24": -0.1, "C26": 0.06, "C29": 0.06, "C32": -0.1, "O34": -1.05}, "work_function_eV": {"the_layer_alone": 5.69, "with_it": 4.25}, "wavenumbers_cm-1": "111i 32 47 54 63 68 86 101 106 130 130 163 184 187 210 233 246 273 291 330 359 397 403 424 427 451 488 512 535 544 558 565 602 659 669 734 771 784 808 819 825 829 836 857 860 864 882 883 888 923 936 947 969 986 993 996 1004 1046 1049 1072 1086 1095 1123 1165 1172 1222 1243 1246 1261 1283 1299 1313 1335 1341 1348 1366 1383 1409 1412 1417 1430 1438 1450 1460 2478 2891 2902 2914 2937 2940 2956 2973 2986 3010 3024 3025 3028 3048 3053 3064 3072 3080", "to_the_nearest_spectators_Å": ["H11–O(l) 2.55", "H15–O(l) 2.56", "H19–O(l) 2.66"], "structure_Å": "Ru1 0.00 0.00 3.99; C2 3.77 0.99 3.82; H3 4.48 1.73 4.19; H4 3.63 0.23 4.62; H5 4.25 0.47 2.97; C6 2.48 1.63 3.41; H7 2.16 2.53 3.95; H8 2.87 2.85 2.29; C9 1.48 0.98 2.67; C10 1.60 -0.42 2.22; H11 2.47 -0.99 2.54; C12 0.36 -1.18 2.05; H13 0.40 -2.27 2.19; C14 -0.96 -0.54 2.05; H15 -1.86 -1.11 2.29; C16 -0.98 0.92 2.10; H17 -1.94 1.43 2.25; C18 0.25 1.70 2.25; H19 0.13 2.73 2.59; C20 0.59 -0.61 5.93; H21 1.64 -0.69 6.21; C22 -0.12 0.62 6.02; H23 0.36 1.54 6.36; C24 -1.44 0.59 5.45; H25 -1.94 1.56 5.31; C26 -2.37 -0.58 5.71; H27 -3.19 -0.56 4.97; H28 -2.85 -0.46 6.69; C29 -1.60 -1.92 5.62; H30 -1.68 -2.48 6.57; H31 -2.04 -2.57 4.85; C32 -0.14 -1.68 5.30; H33 0.43 -2.57 5.03; O34 2.97 3.39 1.42; Ru(s) 1.52 -0.56 -0.03; Ru(s) -1.17 -0.55 -0.13; Ru(s) 0.16 1.77 -0.03; Ru(s) 2.93 1.85 -0.14; Ru(s) 1.60 4.12 -0.04; Ru(s) 4.22 4.12 -0.14; O(l) 4.33 -2.04 1.15; O(l) -3.91 -2.16 1.18; O(l) 0.14 4.95 1.12"}}, "notes": ["Some of the clean face's values are from a cell of another width."], "run_times": ["a search for a fragment's layers with the learned potential PET-MAD (137 atoms): 3,325 s on 16 vCPUs (AMD EPYC).", "anneals by molecular dynamics, and relaxations with a learned potential, and not DFT (108 atoms): 91 s on one shared H100.", "relaxations with a learned potential, and not DFT (108 atoms): 1 s on one shared H100.", "rev-vdW-DF2 relaxation of a slab in our DFT code, 4 runs (108 atoms): 76 to 169 s each on 16 vCPUs (AMD EPYC).", "rev-vdW-DF2 single point on a slab in our DFT code, with a search for lower electronic states, 4 runs (108 to 142 atoms): 48 to 5,926 s each on 16 vCPUs (AMD EPYC, Intel Xeon).", "a search for a fragment's poses with the learned potential PET-MAD (133 atoms): 677 s on 16 vCPUs (AMD EPYC).", "a search for a step's saddles with the learned potential PET-MAD, 2 runs (134 to 142 atoms): 2,696 to 2,950 s each on 16 vCPUs (AMD EPYC).", "a search for a fragment's poses among spectators with the learned potential PET-MAD (141 atoms): 672 s on 16 vCPUs (Intel Xeon).", "rev-vdW-DF2 search for a saddle and its ends in our DFT code, with the learned potential PET-MAD choosing the steps (142 atoms): 3,198 s on 16 vCPUs (AMD EPYC).", "r²SCAN+rVV10 single point on a slab in our DFT code, with a search for lower electronic states, 2 runs (108 to 142 atoms): 284 to 1,040 s each on 16 vCPUs (AMD EPYC, Intel Xeon).", "optB88-vdW single point on a slab in our DFT code, with a search for lower electronic states, 2 runs (108 to 142 atoms): 93 to 290 s each on 16 vCPUs (AMD EPYC, Intel Xeon).", "RPBE single point on a slab in our DFT code, with a search for lower electronic states, 2 runs (108 to 142 atoms): 75 to 168 s each on 16 vCPUs (AMD EPYC, Intel Xeon).", "rev-vdW-DF2 force constants of an adsorbate by finite differences in our DFT code, 6 runs (142 atoms): 1,465 to 4,023 s each on 16 vCPUs (AMD EPYC, Intel Xeon)."]}